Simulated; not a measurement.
{"formula": "Sr2YIrO6", "space_group": "Fm-3m", "property": "optical response and colour of a metal", "method": {"name": "r²SCAN", "program": "dft", "known_error": "In our tests on 21 metals, its reflectance near 633 nm missed the measured one by 4 percentage points in the median, but by 19 to 28 in copper, TiN and AuAl₂, and in an earlier test by 38 in VN."}, "notes": ["The spectrum is that of independent particles, without local fields or spin–orbit coupling. The free electrons' damping isn't calculated, but taken as 0.1 eV. The transitions between bands are smeared by 0.1 eV, and their lifetimes, which would smooth peaks and dips, are left out.", "A reflectance is a flat surface's at normal incidence, and the colour is that of its mirror reflection in daylight. They and ε are means over polarisations. The film is free-standing and has that mean ε, and the sunlight is AM1.5G. The sphere is far smaller than the wavelength, and a value for a range is a mean over photon energy.", "These are the figures of the magnetic order that is given, and can change much with that order. The plasma energy and colour can be far off if the moments are false.", "The lowest plasmon is taken as the first energy at which ε₁ rises through zero with an ε₂ under 2, or under 5 if that zero is sharp. The strongest peak of energy loss can lie far higher.", "The remaining notes are on the crystal's structure and ground state.", "Without a U, r²SCAN can turn an insulating oxide or halide with moments into a metal.", "The magnetic orders were compared without spin–orbit coupling, which is strong on Ir, and can change which is lowest.", "r²SCAN can give a metal moments that are too large, or that the real one lacks, and can choose the wrong order."], "caution": "The crystal's structure or ground state is in some doubt; see the notes after the results.", "values": {"unscreened_plasma_energy_of_free_electrons_eV": 2.08, "lowest_plasmon_eV": 1.07, "interband_onset_eV": null, "width_of_clear_window_above_plasmon_eV": 1.37, "reflectance_percent": {"450 nm": 23, "550 nm": 16, "633 nm": 13, "650 nm": 12}, "permittivity_at_633_nm": {"ε1": 4.5, "ε2": 0.25}, "interband_ε2": {"0.5 eV": 2.0, "0.75 eV": 0.39, "1 eV": 0.08, "1.25 eV": 0.01, "1.5 eV": 0.0, "2 eV": 0.26, "3 eV": 2.6, "5 eV": 0.42}, "colour_CIELAB": {"L*": 47, "a*": -3, "b*": -11, "C*": 12}, "sunlight_absorbed_by_an_opaque_piece_percent": 78, "daylight_through_a_10_nm_film_percent": 87, "absorption_of_a_small_sphere_in_water_um2_per_um3": {"400 to 700 nm": 8.1, "700 to 1350 nm": 2.4}, "mean_interband_ε2_from_800_to_2500_nm": 0.3}, "structure": {"cell": {"a": 8.234}, "sites": [["Sr", "8c", 0.25, 0.25, 0.25], ["Y", "4a", 0, 0, 0], ["Ir", "4b", 0.5, 0.5, 0.5], ["O", "24e", 0.2641, 0, 0]], "relaxed_in": "r²SCAN", "starting_structure": "a calculated one from the Open Quantum Materials Database"}, "ground_state": {"method": "r²SCAN", "program": "dft", "energy_above_hull_meV_per_atom": 33, "magnetic_order": "ferromagnetic"}, "notes_on_the_results": {"notes": ["With the transitions between bands, the lowest plasmon lies at 1.07 eV, where the mean ε₁ rises through zero and ε₂, with the free electrons' part, is 0.41.", "Up to 8 eV, the mean ε₂ of the transitions between bands has local peaks of 5.0 at 2.7 eV and 0.66 at 4.7 eV. It is already over 1 at 0.3 eV, the lowest energy that is looked at, so no onset is given. But it falls under 1 higher up. Counting only energies below 5 eV, it stays there longest from 0.60 eV, and that stretch ends at 2.44 eV. It stays under 1 from the plasmon up to 2.44 eV, which is a clear window of 1.37 eV.", "Between 0.5 and 5 eV, a small sphere of it in water absorbs with its most prominent peak at 0.83 eV, where its cross-section for each volume is 89 μm² per μm³ and ε is −3.4 + 0.99i. The sphere's plasmon needs ε₁ near −3.5 and a small ε₂.", "The remaining notes are on the crystal's structure and ground state.", "The crystal lies 33 meV per atom above another structure of this formula, one from the Materials Project in space group P2_1/c.", "The Ir ions lie on a symmetry axis and, by a rough count from the net moment, may have their d level partly filled. Uniform strains that split it led to no clearly lower state, but no run started from a Jahn–Teller distortion that alternates from ion to ion. So r²SCAN could have missed a gap that needs such a distortion, or an order of the orbitals or charges.", "Spin–orbit coupling takes the ground state's density of states at the Fermi level from 0.28 to 0.22 per eV per atom.", "By the formula's charges, its Ir has four 5d electrons, and in an octahedron spin–orbit coupling usually leaves such an ion with no moment (J = 0). So the real crystal may well have no moments on Ir, and no order of them. In our tests K₂OsBr₆ and Ba₂YIrO₆ kept their moments even with the coupling, though both are really non-magnetic (Warzanowski et al., doi:10.1103/PhysRevB.108.125120, 2023; and Hammerath et al., arXiv:1707.06027, 2017)."]}, "run_times": {"this_property": ["r²SCAN single point with independent-particle optics (10 atoms, 1,024 k-points, 107 bands, k·p interpolation between the k-points, spin-polarised): 59 s on 4 vCPUs (AMD EPYC)."]}}